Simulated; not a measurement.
{"formula": "BaMnP2O7", "space_group": "P2_1/c", "property": "phonon spectrum", "method": {"name": "harmonic phonons by finite displacements in r²SCAN+U", "program": "The DFT code for the forces and phonopy 4.13 for the interpolation, with our own scripts for the force constants and sums", "known_error": "In our tests of r²SCAN on magnetic insulators, mostly with a U, the highest optical frequency at Γ, without any longitudinal shift, was typically 1% from the measured one and at worst 35% (17 crystals), and the entropy, which lacks the spins' part, up to 22% too low (4)."}, "notes": ["The force constants are from frozen waves at 8 distinct wavevectors, on a superlattice that is at least 11 Å across.", "The LO–TO splitting is from Born charges and ε∞ found by perturbation theory with PBEsol+U, on the crystal as relaxed in PBEsol+U, with a U of 3.9 eV on Mn, so the longitudinal modes and the highest frequency are less sure than the rest.", "The optical frequencies at Γ are without the shift of the longitudinal modes.", "The sums over the modes are given whether or not the crystal survives to each temperature, and leave out anharmonicity, thermal expansion and the spins' part.", "An instability between the calculated wavevectors could be missed, as could a weak one to a uniform strain.", "The Debye temperature is that of a Debye spectrum with the same mean frequency, and can lie far from the usual one, which rests on the sound waves.", "The dispersion's lines are in the reciprocal axes of the conventional cell, and run from Γ up to the wave that doubles the primitive cell. A point with * is interpolated, which is least sure for the lowest branches, and can make a real mode imaginary. At ζ = 0 the longitudinal modes have their shift for that direction. Only the lowest and the highest modes are listed, and … stands for the rest.", "Wavevectors q are in the reciprocal axes of the conventional cell.", "The remaining notes are on the crystal's structure and ground state.", "In our tests on oxides of divalent Mn or Ni, the gap in r²SCAN with a U was mostly too narrow, by up to 1.8 eV.", "r²SCAN+U can choose the wrong magnetic order, or give one to a crystal that really has none."], "structure": {"cell": {"a": 5.579, "b": 8.593, "c": 14.042, "beta": 112.97}, "sites": [["Ba", "4e", 0.0594, 0.1417, 0.2799], ["Mn", "4e", 0.4268, 0.1583, 0.6081], ["P", "4e", 0.2054, 0.693, 0.0184], ["P", "4e", 0.4138, 0.55, 0.6624], ["O", "4e", 0.0624, 0.1675, 0.4795], ["O", "4e", 0.2116, 0.6789, 0.9111], ["O", "4e", 0.2838, 0.6276, 0.5494], ["O", "4e", 0.2967, 0.0816, 0.796], ["O", "4e", 0.2898, 0.6254, 0.7312], ["O", "4e", 0.3431, 0.1211, 0.1479], ["O", "4e", 0.4132, 0.5925, 0.0985]], "relaxed_in": "r²SCAN+U (U = 1.7 eV on Mn)", "starting_structure": "a calculated one from the Materials Project"}, "values": {"has_imaginary_modes": false, "highest_frequency_cm-1": 1187, "optical_frequencies_at_gamma_cm-1": [49, 57, 68, 72, 73, 77, 79, 83, 86, 91, 92, 95, 99, 100, 101, 105, 110, 114, 115, 122, 128, 131, 132, 134, 135, 137, 142, 146, 146, 153, 154, 158, 158, 168, 175, 178, 180, 185, 186, 202, 208, 214, 222, 224, 232, 236, 238, 246, 252, 258, 259, 260, 266, 268, 275, 284, 288, 321, 325, 336, 339, 347, 348, 351, 359, 360, 360, 371, 375, 415, 417, 426, 428, 479, 480, 480, 481, 508, 519, 520, 522, 527, 533, 534, 534, 536, 538, 538, 561, 565, 569, 571, 572, 606, 613, 620, 621, 728, 730, 745, 746, 920, 922, 939, 942, 992, 994, 994, 996, 1024, 1027, 1042, 1046, 1063, 1067, 1080, 1081, 1083, 1088, 1092, 1092, 1094, 1100, 1103, 1138, 1139, 1154, 1160, 1164], "highest_longitudinal_frequency_at_gamma_cm-1": 1187, "frequencies_at_zone_boundary_cm-1": {"q = (0, 0, 1/2)": [32, 32, 38, 38, 54, 54, 68, 68, 80, 80, 83, 83, 93, 93, 103, 103, 105, 105, 108, 108, 115, 115, 123, 123, 133, 133, 137, 137, 141, 141, 144, 144, 152, 152, 162, 162, 167, 167, 178, 178, 191, 191, 206, 206, 220, 220, 229, 229, 242, 242, 252, 252, 260, 260, 266, 266, 274, 274, 287, 287, 323, 323, 341, 341, 344, 344, 356, 356, 361, 361, 373, 373, 416, 416, 428, 428, 480, 480, 481, 481, 520, 520, 525, 525, 530, 530, 534, 534, 537, 537, 557, 557, 567, 567, 572, 572, 609, 609, 621, 621, 731, 731, 746, 746, 928, 928, 948, 948, 993, 993, 996, 996, 1030, 1030, 1045, 1045, 1065, 1065, 1080, 1080, 1088, 1088, 1092, 1092, 1098, 1098, 1138, 1138, 1153, 1153, 1163, 1163], "q = (0, 1/2, 0)": [43, 43, 59, 59, 66, 66, 68, 68, 81, 81, 87, 87, 88, 88, 97, 97, 108, 108, 112, 112, 115, 115, 119, 119, 130, 130, 138, 138, 140, 140, 148, 148, 158, 158, 162, 162, 170, 170, 179, 179, 182, 182, 207, 207, 211, 211, 229, 229, 239, 239, 244, 244, 255, 255, 262, 262, 272, 272, 285, 285, 334, 334, 343, 343, 348, 348, 358, 358, 363, 363, 371, 371, 422, 422, 425, 425, 480, 480, 486, 486, 512, 512, 523, 523, 533, 533, 538, 538, 541, 541, 558, 558, 566, 566, 572, 572, 612, 612, 616, 616, 735, 735, 745, 745, 917, 917, 962, 962, 991, 991, 998, 998, 1029, 1029, 1045, 1045, 1068, 1068, 1076, 1076, 1092, 1092, 1093, 1093, 1096, 1096, 1110, 1110, 1165, 1165, 1176, 1176], "q = (0, 1/2, 1/2)": [47, 47, 63, 63, 64, 64, 70, 70, 79, 79, 84, 84, 89, 89, 100, 100, 108, 108, 108, 108, 117, 117, 119, 119, 128, 128, 134, 134, 140, 140, 146, 146, 157, 157, 168, 168, 172, 172, 178, 178, 182, 182, 206, 206, 216, 216, 220, 220, 242, 242, 243, 243, 255, 255, 268, 268, 268, 268, 284, 284, 338, 338, 340, 340, 349, 349, 358, 358, 364, 364, 368, 368, 422, 422, 425, 425, 480, 480, 485, 485, 512, 512, 525, 525, 531, 531, 538, 538, 541, 541, 555, 555, 566, 566, 571, 571, 612, 612, 615, 615, 736, 736, 745, 745, 919, 919, 958, 958, 991, 991, 998, 998, 1031, 1031, 1045, 1045, 1069, 1069, 1076, 1076, 1087, 1087, 1094, 1094, 1100, 1100, 1111, 1111, 1169, 1169, 1172, 1172], "q = (1/2, 0, 0)": [54, 62, 68, 71, 71, 74, 74, 79, 80, 88, 90, 90, 92, 92, 94, 96, 103, 109, 110, 115, 116, 118, 119, 121, 129, 129, 133, 134, 142, 147, 150, 155, 165, 166, 169, 171, 172, 177, 182, 185, 187, 196, 198, 199, 207, 208, 212, 217, 222, 235, 242, 250, 254, 256, 260, 262, 282, 283, 290, 292, 322, 324, 336, 340, 345, 345, 349, 359, 362, 362, 371, 377, 423, 426, 428, 428, 477, 479, 479, 486, 513, 513, 517, 518, 527, 529, 535, 538, 539, 544, 546, 550, 570, 573, 576, 581, 609, 610, 613, 614, 733, 735, 738, 740, 918, 920, 923, 925, 993, 994, 995, 995, 1029, 1030, 1035, 1036, 1070, 1073, 1075, 1078, 1086, 1091, 1092, 1094, 1110, 1122, 1142, 1149, 1153, 1158, 1177, 1180], "q = (1/2, 0, 1/2)": [58, 58, 71, 71, 73, 73, 76, 76, 83, 83, 88, 88, 96, 96, 98, 98, 107, 107, 110, 110, 117, 117, 122, 122, 129, 129, 134, 134, 145, 145, 151, 151, 165, 165, 167, 167, 172, 172, 183, 183, 197, 197, 199, 199, 206, 206, 211, 211, 232, 232, 249, 249, 252, 252, 262, 262, 284, 284, 289, 289, 325, 325, 335, 335, 347, 347, 353, 353, 360, 360, 375, 375, 424, 424, 429, 429, 478, 478, 483, 483, 513, 513, 516, 516, 531, 531, 534, 534, 542, 542, 548, 548, 571, 571, 578, 578, 610, 610, 613, 613, 734, 734, 739, 739, 921, 921, 922, 922, 994, 994, 994, 994, 1032, 1032, 1033, 1033, 1073, 1073, 1075, 1075, 1089, 1089, 1095, 1095, 1114, 1114, 1144, 1144, 1160, 1160, 1177, 1177], "q = (1/2, 1/2, 0)": [66, 66, 69, 69, 71, 71, 78, 78, 84, 84, 89, 89, 91, 91, 103, 103, 110, 110, 113, 113, 119, 119, 125, 125, 136, 136, 144, 144, 148, 148, 155, 155, 157, 157, 160, 160, 172, 172, 181, 181, 188, 188, 200, 200, 202, 202, 216, 216, 230, 230, 240, 240, 254, 254, 257, 257, 279, 279, 290, 290, 334, 334, 339, 339, 350, 350, 353, 353, 362, 362, 372, 372, 424, 424, 429, 429, 477, 477, 485, 485, 514, 514, 517, 517, 530, 530, 534, 534, 541, 541, 554, 554, 572, 572, 576, 576, 608, 608, 608, 608, 736, 736, 739, 739, 919, 919, 927, 927, 992, 992, 995, 995, 1030, 1030, 1036, 1036, 1071, 1071, 1078, 1078, 1087, 1087, 1096, 1096, 1126, 1126, 1137, 1137, 1155, 1155, 1176, 1176], "q = (1/2, 1/2, 1/2)": [68, 68, 68, 68, 73, 73, 73, 73, 86, 86, 90, 90, 97, 97, 102, 102, 110, 110, 112, 112, 120, 120, 130, 130, 131, 131, 144, 144, 146, 146, 149, 149, 158, 158, 162, 162, 171, 171, 182, 182, 187, 187, 198, 198, 208, 208, 213, 213, 228, 228, 241, 241, 253, 253, 258, 258, 282, 282, 288, 288, 336, 336, 338, 338, 350, 350, 354, 354, 360, 360, 371, 371, 424, 424, 429, 429, 479, 479, 483, 483, 515, 515, 516, 516, 532, 532, 532, 532, 542, 542, 553, 553, 574, 574, 575, 575, 608, 608, 608, 608, 736, 736, 739, 739, 920, 920, 926, 926, 992, 992, 995, 995, 1032, 1032, 1034, 1034, 1072, 1072, 1077, 1077, 1090, 1090, 1094, 1094, 1128, 1128, 1136, 1136, 1155, 1155, 1176, 1176]}, "dispersion_cm-1": {"(ζ, 0, 0)": {"ζ = 0": [0, 0, 0, 49, 57, 69, 72, 73, 77, 79, 83, 86, 91, 93, 95, 100, 100, "…", 1139, 1154, 1160, 1160, 1186], "ζ = 1/4*": [36, 50, 51, 55, 65, 72, 75, 76, 79, 79, 86, 92, 93, 95, 98, "…", 1143, 1155, 1159, 1161, 1183], "ζ = 1/2": [55, 62, 68, 71, 71, 74, 74, 79, 80, 88, 90, 90, 92, 93, 94, 96, "…", 1149, 1153, 1158, 1177, 1180]}, "(0, ζ, 0)": {"ζ = 0": [0, 0, 0, 49, 57, 69, 72, 73, 78, 79, 83, 88, 91, 93, 95, 99, 100, "…", 1138, 1149, 1160, 1164, 1182], "ζ = 1/4*": [24, 33, 48, 50, 62, 66, 73, 74, 76, 83, 83, 85, 87, 91, 97, "…", 1123, 1160, 1162, 1169, 1181], "ζ = 1/2": [43, 43, 59, 59, 66, 66, 68, 68, 81, 81, 87, 87, 87, 87, 97, 97, 108, 108, 112, 112, 115, 115, 119, 119, 130, 130, 138, 138, 140, 140, "…", 1093, 1093, 1096, 1096, 1110, 1110, 1165, 1165, 1176, 1176]}, "(0, 0, ζ)": {"ζ = 0": [0, 0, 0, 49, 57, 69, 72, 77, 77, 79, 83, 86, 93, 94, 95, 100, 101, 105, "…", 1139, 1150, 1154, 1160, 1165], "ζ = 1/4*": [17, 20, 29, 45, 52, 68, 69, 71, 78, 80, 81, 87, 91, 95, 98, "…", 1139, 1151, 1154, 1161, 1164], "ζ = 1/2": [32, 32, 38, 38, 54, 54, 68, 68, 80, 80, 83, 83, 93, 93, 103, 103, 105, 105, 108, 108, 115, 115, 123, 123, 133, 133, 137, 137, 141, 141, "…", 1092, 1092, 1098, 1098, 1138, 1138, 1153, 1153, 1163, 1163]}}, "density_of_states": {"bin_width_cm-1": 100, "percent_of_modes": [11, 21, 13, 9, 6, 12, 3, 3, 0, 6, 9, 6]}, "mean_frequency_cm-1": 462, "mean_frequency_by_element_cm-1": {"Ba": 100, "Mn": 189, "P": 638, "O": 502}, "debye_temperature_of_the_mean_frequency_K": 885, "widest_gap_cm-1": 170, "branch_groups": [{"branches": 60, "range_cm-1": [0, 300], "kinetic_energy_percent": {"O": 50, "Ba": 20, "Mn": 19, "P": 11}}, {"branches": 12, "range_cm-1": [321, 377], "kinetic_energy_percent": {"O": 85, "P": 11}}, {"branches": 4, "range_cm-1": [415, 430], "kinetic_energy_percent": {"O": 96}}, {"branches": 4, "range_cm-1": [476, 489], "kinetic_energy_percent": {"O": 92}}, {"branches": 16, "range_cm-1": [508, 581], "kinetic_energy_percent": {"O": 73, "P": 26}}, {"branches": 4, "range_cm-1": [606, 622], "kinetic_energy_percent": {"O": 76, "P": 23}}, {"branches": 4, "range_cm-1": [728, 746], "kinetic_energy_percent": {"O": 54, "P": 46}}, {"branches": 4, "range_cm-1": [916, 974], "kinetic_energy_percent": {"O": 77, "P": 23}}, {"branches": 4, "range_cm-1": [991, 1000], "kinetic_energy_percent": {"O": 98}}, {"branches": 4, "range_cm-1": [1024, 1046], "kinetic_energy_percent": {"O": 75, "P": 25}}, {"branches": 16, "range_cm-1": [1063, 1187], "kinetic_energy_percent": {"O": 58, "P": 42}}], "zero_point_energy_meV_per_atom": 85.8, "vibrational_free_energy_meV_per_atom": {"50 K": 86, "100 K": 84, "200 K": 74, "298 K": 57, "600 K": -26, "1000 K": -189}, "vibrational_entropy_J_per_K_mol_atoms": {"50 K": 1.8, "100 K": 5.8, "200 K": 13.3, "298 K": 19.3, "600 K": 33.0, "1000 K": 44.6}, "isochoric_heat_capacity_J_per_K_mol_atoms": {"50 K": 3.7, "100 K": 8.1, "200 K": 13.5, "298 K": 16.9, "600 K": 21.7, "1000 K": 23.6}, "isochoric_specific_heat_at_298_K_J_per_g_K": 0.506, "mean_on_site_force_constant_N_per_m": {"Ba": 102, "Mn": 146, "P": 1012, "O": 345}, "rms_displacement_along_one_axis_at_298_K_Å": {"Ba": 0.094, "Mn": 0.093, "P": 0.08, "O": 0.11}, "rms_displacement_along_one_axis_at_0_K_Å": {"Ba": 0.038, "Mn": 0.046, "P": 0.042, "O": 0.062}, "rms_displacement_by_axis_at_298_K_Å": {"Ba": {"a": 0.088, "b": 0.09, "c": 0.105}, "Mn": {"a": 0.094, "b": 0.085, "c": 0.107}, "P": {"a": 0.08, "b": 0.077, "c": 0.084}, "O": {"a": 0.113, "b": 0.103, "c": 0.118}}}, "ground_state": {"method": "r²SCAN+U", "program": "dft", "energy_above_hull_meV_per_atom": 0, "magnetic_order": "antiferromagnetic"}, "notes_on_the_results": {"notes": ["The zone's boundary is listed only where a wave doubles the cell. The softest mode there has 47% of its kinetic energy on Ba, 27% on O, 14% on P and 12% on Mn, and moves the atoms mostly along b.", "The forces are those of its calculated antiferromagnetic order at 0 K."]}, "run_times": {"this_property": ["r²SCAN+U single point, 299 runs (spin-polarised): from 37 s (88 atoms, 16 k-points) to 2.7 min (176 atoms, 8 k-points) on 16 vCPUs (AMD EPYC), summing to 8.5 h.", "PBEsol+U single point, 2 runs (88 atoms, spin-polarised): 27 s (8 k-points) and 52 s (36 k-points) on 16 vCPUs (AMD EPYC).", "PBEsol+U relaxation (88 atoms, 8 k-points, spin-polarised, 7 steps): 62 s on 16 vCPUs (AMD EPYC).", "PBEsol+U single point with band energies, 2 runs (88 atoms, 36 k-points, spin-polarised): 2.2 min (bands at 28 k-points) and 2.4 min (bands at 37 k-points) on 16 vCPUs (AMD EPYC).", "PBEsol+U DFPT permittivity and Born charges with their ground state (88 atoms, 8 k-points, further k-points of its own for the field's response, spin-polarised): 1.8 min on 16 vCPUs (AMD EPYC).", "phonopy, phonon spectrum and thermal properties from given force constants (44 atoms): 17 s on 4 vCPUs (AMD EPYC).", "phonopy, phonon density of states from given force constants (44 atoms): 6 s on 4 vCPUs (AMD EPYC).", "phonopy, phonon dispersion from given force constants (44 atoms): 3 s on 4 vCPUs (AMD EPYC).", "Together these used 139 vCPU-hours."]}}